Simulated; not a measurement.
{"material": "amorphous Hf₀.₈Ti₀.₂O₂ on monolayer MoS₂", "family": "amorphous insulators on monolayer channels", "design": {"channel": "MoS2", "host": "Hf", "guest": "Ti", "share": 0.2, "nitrogen": 0}, "what": "one periodic stack of amorphous Hf₀.₈Ti₀.₂O₂ and monolayer MoS₂, with two interfaces", "formula": "Hf28Mo12Ti7H8O74S24", "method": "A stack is periodic, with one perfect trigonal prismatic sheet of 12 formula units between the two faces of a film of the insulator. The film was melted and quenched alone by the learned potential PET-MAD, with every mass set to 25 u, and four hydrogens on each face, which extra anions balance (two H₂O in an oxide). Restraints kept it within 21 Å, the anions apart, and each hydrogen on an anion near its face. That potential, with D3's dispersion, laid the sheet on the film and set the stack's height. Then r²SCAN+rVV10 relaxed its atoms for up to about eight steps at Γ, and r²SCAN at one other k-point lined up the sheet and the film's middle by the potentials at their atoms. The insulator's edges are medians over 6 cells of the glass alone, which PET-MAD quenched and r²SCAN relaxed. They are from PBE0 with 1/ε∞ of exact exchange, in one snapshot of PET-MAD's zero-point and 300 K vibrations. The sheet is cut from the 2H crystal, as r²SCAN+rVV10 relaxes that. Its edges are the free sheet's in HSE06, each moved as spin–orbit coupling moves r²SCAN's. The code is our DFT code, but for the crystal, the spin–orbit shifts and the glass's ε∞, which are VASP's.", "check_against_measurements": {"summary": "This method failed its check, against 20 barriers for holes by photoemission on MoS₂ and WS₂ of one or more layers. A change of insulator was 1.31 eV off (root mean square), where 0.5 was allowed and predicting no change gives 1.28. The values were 1.0 eV off, and the worst, one each of TiO₂ and ZnO, 2.5 eV. Three changes of channel on silica were 0.95 eV off, against 0.57. Six conduction edges by internal photoemission were from 0.4 eV too low to 1.4 eV too high. These figures are from before hydrogen was tethered to the anions in the melt. The channel's gap, which the barrier for electrons subtracts, is unchecked, as are the density, the permittivity and the bonds.", "properties": {}}, "caveats": ["The barriers rest on the dipoles of the film's faces, which the potential and the assumed amount of hydrogen set, and the standard errors leave that out. The potential feels no long-range field, and nothing keeps a film unpolarised. So a stack's barriers are for the film's middle, between faces whose own can differ by 2 eV. An insulator that is grown on a sheet may meet it quite differently, and its screening of the sheet's gap isn't included.", "A stack has a gap if r²SCAN gives it over 0.3 eV at its one k-point. The others are averaged in, and the mean is unsound if they are the majority.", "By our own rule, a cell is partly crystallised if its cations' strongest Bragg peak is over half a perfect crystal's. Glassy ones have 0.15 to 0.4 of it, and some lie between.", "The hybrid's gaps of these glasses can miss those of real films by about 2 eV either way. Silica's is 9.9 eV against a measured 8.9 (Afanas'ev and Stesmans, 2000).", "The quick quench leaves defects in some films, such as molecules of water, or silicon with under four anions."], "against_photoemission": "This very pair wasn't compared. In the check's HfO₂ on multilayer MoS₂, the barrier for holes is 0.19 eV above the median of 2 series of measurements (whose values span 0.2 eV). This design may miss by another amount.", "this_stack": {"electron_barrier_ev": 1.725, "hole_barrier_ev": 1.78, "r2scan_gap_at_one_k_point_ev": 2.143}, "mean_of_all_stacks": {"electron_barrier_ev": 1.716, "hole_barrier_ev": 1.788, "percent_with_a_gap": 100.0}, "partly_crystallised": false, "strongest_bragg_peak_of_the_cations": 0.265, "closest_pair_across_without_hydrogen": {"atoms": "S–O", "angstrom": 2.98}, "hydrogens_on_no_anion": 0, "quench_ps": 14.4, "structure_from_learned_potential": {"lattice_angstrom": [[11.0, 0.0, 0.0], [-5.5, 9.526, 0.0], [0.0, 0.0, 25.22]], "sites_fractional": [["Mo", 0.1644, 0.6783, 0.0559], ["S", 0.83, 0.3423, 0.9946], ["S", 0.831, 0.343, 0.1179], ["Mo", 0.3316, 0.0101, 0.0571], ["S", 0.9973, 0.677, 0.9947], ["S", 0.9976, 0.6761, 0.1179], ["Mo", 0.1649, 0.1763, 0.0568], ["S", 0.8313, 0.8426, 0.9955], ["S", 0.8319, 0.8433, 0.1186], ["Mo", 0.3325, 0.509, 0.0566], ["S", 0.9979, 0.1747, 0.9949], ["S", 0.9981, 0.1767, 0.1183], ["Mo", 0.4982, 0.843, 0.057], ["S", 0.1644, 0.5093, 0.9951], ["S", 0.1631, 0.5103, 0.1159], ["Mo", 0.4982, 0.3427, 0.0567], ["S", 0.165, 0.0097, 0.9954], ["S", 0.1646, 0.01, 0.1186], ["Mo", 0.6655, 0.6757, 0.0573], ["S", 0.3316, 0.3423, 0.9951], ["S", 0.3317, 0.3428, 0.1183], ["Mo", 0.8316, 0.0092, 0.0569], ["S", 0.5006, 0.6769, 0.9959], ["S", 0.4978, 0.6758, 0.1187], ["Mo", 0.6644, 0.1761, 0.0566], ["S", 0.3325, 0.8452, 0.9952], ["S", 0.3307, 0.8428, 0.1184], ["Mo", 0.8307, 0.5093, 0.0563], ["S", 0.4977, 0.1757, 0.9952], ["S", 0.4986, 0.1769, 0.1185], ["Mo", 0.9978, 0.843, 0.0569], ["S", 0.6644, 0.5098, 0.995], ["S", 0.6648, 0.5088, 0.1185], ["Mo", 0.9958, 0.3407, 0.056], ["S", 0.6649, 0.0092, 0.9953], ["S", 0.6651, 0.0102, 0.1185], ["O", 0.8401, 0.584, 0.5078], ["O", 0.6797, 0.3283, 0.4626], ["Hf", 0.9879, 0.5295, 0.5165], ["O", 0.4237, 0.6456, 0.32], ["Hf", 0.8244, 0.4091, 0.3914], ["Hf", 0.4471, 0.0298, 0.6301], ["O", 0.9088, 0.5144, 0.3258], ["O", 0.1853, 0.5913, 0.6816], ["Hf", 0.4817, 0.281, 0.3877], ["O", 0.6884, 0.4528, 0.8472], ["Ti", 0.2593, 0.9239, 0.3962], ["Hf", 0.9682, 0.7122, 0.3398], ["Hf", 0.9547, 0.2003, 0.6867], ["O", 0.9694, 0.5134, 0.8234], ["Hf", 0.954, 0.7876, 0.4687], ["Hf", 0.5886, 0.606, 0.344], ["O", 0.292, 0.0193, 0.4675], ["O", 0.0054, 0.0056, 0.4802], ["O", 0.2001, 0.7574, 0.3557], ["O", 0.2186, 0.4506, 0.2285], ["Hf", 0.6428, 0.9695, 0.7148], ["Hf", 0.4307, 0.706, 0.8241], ["O", 0.6403, 0.2641, 0.3595], ["Hf", 0.2275, 0.1718, 0.4871], ["Hf", 0.3449, 0.8838, 0.5082], ["O", 0.9896, 0.1229, 0.6136], ["O", 0.1849, 0.4619, 0.3542], ["Ti", 0.6199, 0.7976, 0.4706], ["O", 0.5297, 0.6048, 0.8394], ["O", 0.5763, 0.3276, 0.7387], ["O", 0.4223, 0.3956, 0.3469], ["O", 0.5318, 0.7024, 0.4086], ["O", 0.7505, 0.7364, 0.4616], ["O", 0.2746, 0.5454, 0.4482], ["O", 0.7522, 0.1795, 0.7207], ["Hf", 0.2952, 0.4298, 0.293], ["O", 0.5558, 0.9052, 0.6374], ["O", 0.0031, 0.6101, 0.6003], ["O", 0.7155, 0.8945, 0.5447], ["Hf", 0.0805, 0.8152, 0.5946], ["O", 0.5058, 0.055, 0.5442], ["Hf", 0.1015, 0.3518, 0.4213], ["O", 0.1636, 0.1966, 0.409], ["Hf", 0.925, 0.9909, 0.5515], ["Hf", 0.8124, 0.6738, 0.6821], ["O", 0.2917, 0.0719, 0.776], ["O", 0.4123, 0.6018, 0.601], ["O", 0.9226, 0.8131, 0.554], ["O", 0.642, 0.4959, 0.3986], ["O", 0.4252, 0.3169, 0.4612], ["Hf", 0.5321, 0.4925, 0.6039], ["O", 0.5139, 0.5171, 0.2648], ["O", 0.9147, 0.6331, 0.4133], ["Hf", 0.3657, 0.2298, 0.7253], ["Hf", 0.3252, 0.6708, 0.3815], ["O", 0.0567, 0.3599, 0.7419], ["Ti", 0.1044, 0.076, 0.3464], ["O", 0.6907, 0.4869, 0.6474], ["O", 0.1585, 0.7736, 0.7556], ["O", 0.3823, 0.8867, 0.8307], ["Hf", 0.2102, 0.2137, 0.6209], ["Hf", 0.5903, 0.5033, 0.7932], ["O", 0.3316, 0.3429, 0.5612], ["Hf", 0.6424, 0.5051, 0.4794], ["Ti", 0.5658, 0.7794, 0.5917], ["O", 0.9135, 0.3506, 0.6519], ["O", 0.0793, 0.9147, 0.2992], ["O", 0.1486, 0.3095, 0.4962], ["O", 0.6689, 0.7055, 0.6277], ["O", 0.594, 0.3908, 0.552], ["O", 0.8633, 0.3389, 0.5456], ["O", 0.7093, 0.9705, 0.4429], ["O", 0.0731, 0.889, 0.3988], ["Ti", 0.3176, 0.9268, 0.7675], ["O", 0.7874, 0.707, 0.3248], ["O", 0.3954, 0.3879, 0.6632], ["O", 0.8916, 0.2489, 0.3904], ["O", 0.3502, 0.6989, 0.8952], ["O", 0.3312, 0.1227, 0.6519], ["O", 0.1544, 0.3716, 0.6385], ["O", 0.9994, 0.8306, 0.6609], ["Hf", 0.065, 0.5624, 0.7571], ["O", 0.6492, 0.0295, 0.3346], ["O", 0.917, 0.0184, 0.3529], ["O", 0.2767, 0.5888, 0.7743], ["O", 0.447, 0.9874, 0.7101], ["O", 0.9987, 0.4584, 0.4454], ["Ti", 0.7884, 0.0589, 0.3788], ["O", 0.7152, 0.6591, 0.7475], ["O", 0.8279, 0.996, 0.7], ["Hf", 0.6621, 0.2585, 0.5386], ["O", 0.1702, 0.2127, 0.3003], ["O", 0.119, 0.7616, 0.5066], ["O", 0.5709, 0.8535, 0.7764], ["O", 0.1612, 0.2088, 0.7046], ["Hf", 0.7359, 0.3451, 0.6878], ["O", 0.1621, 0.5394, 0.5543], ["O", 0.625, 0.2165, 0.6249], ["O", 0.372, 0.8507, 0.4304], ["O", 0.8894, 0.541, 0.7152], ["O", 0.5365, 0.5855, 0.5205], ["O", 0.3284, 0.0866, 0.3606], ["O", 0.4535, 0.7694, 0.52], ["O", 0.2859, 0.8701, 0.591], ["O", 0.3815, 0.3991, 0.7649], ["Hf", 0.315, 0.51, 0.5248], ["Hf", 0.2537, 0.4426, 0.7145], ["Ti", 0.0823, 0.4969, 0.626], ["O", 0.1607, 0.0618, 0.563], ["H", 0.6254, 0.1053, 0.3367], ["H", 0.1797, 0.4613, 0.1961], ["H", 0.0967, 0.9364, 0.2621], ["H", 0.5431, 0.5796, 0.2348], ["H", 0.6852, 0.4724, 0.8843], ["H", 0.3291, 0.8631, 0.8634], ["H", 0.8782, 0.4894, 0.8378], ["H", 0.3324, 0.6243, 0.9193]]}, "structure_after_r2scan": {"lattice_angstrom": [[11.0, 0.0, 0.0], [-5.5, 9.526, 0.0], [0.0, 0.0, 25.22]], "sites_fractional": [["Mo", 0.1212, 0.6504, 0.0536], ["S", 0.7872, 0.3156, 0.9919], ["S", 0.7874, 0.3155, 0.116], ["Mo", 0.2879, 0.9829, 0.0543], ["S", 0.9542, 0.6498, 0.9919], ["S", 0.9548, 0.6494, 0.1159], ["Mo", 0.1211, 0.1497, 0.0542], ["S", 0.7876, 0.8156, 0.9924], ["S", 0.7884, 0.8164, 0.1165], ["Mo", 0.2885, 0.4827, 0.0542], ["S", 0.9541, 0.1486, 0.9922], ["S", 0.9543, 0.1493, 0.1161], ["Mo", 0.4543, 0.8156, 0.0541], ["S", 0.1203, 0.4818, 0.9924], ["S", 0.1201, 0.483, 0.1148], ["Mo", 0.4544, 0.3159, 0.0541], ["S", 0.1211, 0.9828, 0.9923], ["S", 0.1212, 0.983, 0.1162], ["Mo", 0.6218, 0.6493, 0.0548], ["S", 0.2879, 0.3161, 0.9921], ["S", 0.2881, 0.316, 0.1161], ["Mo", 0.7877, 0.9824, 0.0543], ["S", 0.4567, 0.6494, 0.9929], ["S", 0.4545, 0.6492, 0.1165], ["Mo", 0.6209, 0.1492, 0.0541], ["S", 0.2885, 0.8172, 0.992], ["S", 0.2875, 0.8158, 0.116], ["Mo", 0.7882, 0.4825, 0.0541], ["S", 0.4542, 0.1492, 0.9922], ["S", 0.4545, 0.1495, 0.1161], ["Mo", 0.9545, 0.8161, 0.0542], ["S", 0.6214, 0.4829, 0.9923], ["S", 0.6215, 0.4819, 0.1162], ["Mo", 0.9533, 0.3149, 0.0539], ["S", 0.6209, 0.9822, 0.9922], ["S", 0.6208, 0.9825, 0.116], ["O", 0.8566, 0.5941, 0.5091], ["O", 0.6974, 0.3425, 0.4628], ["Hf", 0.0029, 0.5376, 0.5178], ["O", 0.4339, 0.6548, 0.3202], ["Hf", 0.8395, 0.4155, 0.3922], ["Hf", 0.4642, 0.0447, 0.6294], ["O", 0.9232, 0.522, 0.3267], ["O", 0.2033, 0.5988, 0.6827], ["Hf", 0.4935, 0.2915, 0.3875], ["O", 0.7066, 0.473, 0.8468], ["Ti", 0.2715, 0.9322, 0.3969], ["Hf", 0.9787, 0.7184, 0.3407], ["Hf", 0.9671, 0.2067, 0.6889], ["O", 1.0, 0.5388, 0.8252], ["Hf", 0.9685, 0.7958, 0.4698], ["Hf", 0.5993, 0.6149, 0.3442], ["O", 0.304, 0.0262, 0.4679], ["O", 0.0209, 0.0131, 0.4809], ["O", 0.2112, 0.7644, 0.3569], ["O", 0.2297, 0.4652, 0.2289], ["Hf", 0.6511, 0.9822, 0.7149], ["Hf", 0.4269, 0.7098, 0.8288], ["O", 0.6525, 0.2734, 0.3609], ["Hf", 0.2421, 0.18, 0.4881], ["Hf", 0.3606, 0.8935, 0.5087], ["O", 0.0023, 0.1263, 0.6168], ["O", 0.1972, 0.4695, 0.3547], ["Ti", 0.6337, 0.8046, 0.4713], ["O", 0.5514, 0.6333, 0.8354], ["O", 0.5956, 0.3413, 0.7381], ["O", 0.4336, 0.4044, 0.3457], ["O", 0.5456, 0.7126, 0.4087], ["O", 0.7655, 0.7451, 0.4621], ["O", 0.2893, 0.5521, 0.4486], ["O", 0.7662, 0.1903, 0.7195], ["Hf", 0.3057, 0.4391, 0.2929], ["O", 0.5733, 0.9186, 0.6381], ["O", 0.0214, 0.6189, 0.601], ["O", 0.7311, 0.901, 0.5456], ["Hf", 0.0969, 0.8239, 0.5951], ["O", 0.5213, 0.067, 0.5426], ["Hf", 0.116, 0.3598, 0.4221], ["O", 0.1795, 0.206, 0.4094], ["Hf", 0.9412, 0.0006, 0.5524], ["Hf", 0.8289, 0.6855, 0.6817], ["O", 0.3336, 0.0802, 0.7809], ["O", 0.4286, 0.612, 0.6008], ["O", 0.9376, 0.8226, 0.5553], ["O", 0.6488, 0.5054, 0.3991], ["O", 0.4386, 0.3227, 0.4618], ["Hf", 0.5463, 0.5014, 0.6051], ["O", 0.5225, 0.527, 0.264], ["O", 0.9224, 0.6386, 0.4139], ["Hf", 0.3841, 0.2292, 0.7279], ["Hf", 0.3372, 0.6786, 0.3822], ["O", 0.0702, 0.3672, 0.7431], ["Ti", 0.1211, 0.086, 0.347], ["O", 0.7103, 0.4996, 0.6466], ["O", 0.2062, 0.7883, 0.7584], ["O", 0.3888, 0.8864, 0.8467], ["Hf", 0.2252, 0.2215, 0.6228], ["Hf", 0.6038, 0.517, 0.7928], ["O", 0.3461, 0.3521, 0.5629], ["Hf", 0.659, 0.5162, 0.4796], ["Ti", 0.5818, 0.7899, 0.5925], ["O", 0.9307, 0.359, 0.6523], ["O", 0.0907, 0.9212, 0.3], ["O", 0.1621, 0.3162, 0.4969], ["O", 0.6841, 0.7161, 0.6288], ["O", 0.6089, 0.4026, 0.5521], ["O", 0.8775, 0.3471, 0.546], ["O", 0.7263, 0.9799, 0.4445], ["O", 0.0853, 0.8957, 0.3994], ["Ti", 0.3673, 0.9368, 0.7737], ["O", 0.7978, 0.7112, 0.3246], ["O", 0.4136, 0.3988, 0.6652], ["O", 0.9059, 0.2564, 0.3918], ["O", 0.3098, 0.6464, 0.8932], ["O", 0.347, 0.1344, 0.652], ["O", 0.1699, 0.3774, 0.6406], ["O", 0.0187, 0.8397, 0.6617], ["Hf", 0.0885, 0.5767, 0.7566], ["O", 0.6632, 0.0335, 0.3355], ["O", 0.932, 0.0262, 0.3545], ["O", 0.292, 0.5875, 0.7757], ["O", 0.4737, 0.0196, 0.7081], ["O", 0.0153, 0.4688, 0.4461], ["Ti", 0.8037, 0.0664, 0.3803], ["O", 0.7272, 0.6694, 0.7459], ["O", 0.8369, 0.0028, 0.7063], ["Hf", 0.6769, 0.2702, 0.5389], ["O", 0.1817, 0.2209, 0.3002], ["O", 0.1336, 0.7696, 0.5074], ["O", 0.531, 0.8764, 0.7753], ["O", 0.1793, 0.2152, 0.7068], ["Hf", 0.7541, 0.3593, 0.6873], ["O", 0.177, 0.5447, 0.5551], ["O", 0.6425, 0.2307, 0.6239], ["O", 0.3848, 0.8593, 0.4305], ["O", 0.9105, 0.5546, 0.7157], ["O", 0.5503, 0.5955, 0.5196], ["O", 0.336, 0.0957, 0.3609], ["O", 0.4695, 0.7806, 0.5201], ["O", 0.303, 0.8822, 0.5909], ["O", 0.3957, 0.3986, 0.7678], ["Hf", 0.3299, 0.5169, 0.5251], ["Hf", 0.2697, 0.4433, 0.7168], ["Ti", 0.1006, 0.5047, 0.627], ["O", 0.1744, 0.0709, 0.5639], ["H", 0.6409, 0.11, 0.3359], ["H", 0.1864, 0.4726, 0.1971], ["H", 0.094, 0.94, 0.2626], ["H", 0.5489, 0.5919, 0.2348], ["H", 0.7015, 0.488, 0.8841], ["H", 0.3128, 0.8573, 0.8718], ["H", 0.9093, 0.5158, 0.8395], ["H", 0.2613, 0.5536, 0.9079]]}, "definitions": "The barrier for holes is the channel's valence edge less the insulator's, and that for electrons is the insulator's conduction edge less the channel's. By our own rule, the glass's valence edge passes over one filled level for every 20 anions, which in oxides usually puts it 0.2 to 0.7 eV under the highest, and with nitrogen can put it further. Its conduction edge passes over up to as many empty levels that are spread over fewer than ten atoms.", "run_times": ["r²SCAN and HSE06 on the channel in our DFT code, 2 runs (3 to 12 atoms): 8 to 30 s each on 16 vCPUs (AMD EPYC, Intel Xeon).", "melt, quench and vibrations of the glass with PET-MAD, 6 runs (105 atoms): 1,038 to 2,885 s each on 4 vCPUs (AMD EPYC, Intel Xeon).", "r²SCAN relaxation of the glass in our DFT code, 6 runs (105 atoms): 262 to 854 s each on 16 vCPUs (AMD EPYC, Intel Xeon).", "levels of the glass in our DFT code, once with HSE06 and twice with dielectric-dependent PBE0, 6 runs (105 atoms): 416 to 771 s each on 16 vCPUs (AMD EPYC, Intel Xeon).", "melt and quench of the film with PET-MAD, 16 runs (117 atoms): 1,261 to 2,644 s each on 4 vCPUs (AMD EPYC).", "relaxation of the sheet on the film with PET-MAD and D3, 16 runs (153 atoms): 411 to 846 s each on 4 vCPUs (AMD EPYC).", "r²SCAN+rVV10 relaxation of the stack in our DFT code, 16 runs (153 atoms): 72 to 217 s each on 16 vCPUs (AMD EPYC, Intel Xeon)."]}